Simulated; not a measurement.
{"step": "C2H6* → 2 CH3*", "face": "hexagonal MoSi₂(10-11)", "about": "Part of a network of reactions for the thermal atomic layer deposition of MoSi2 on itself. The slab was cut from the crystal at rev-vdW-DF2's lattice (a = 4.612, c = 6.600 Å), and is 6.8 Å thick, with its lowest 45% of atoms held and Si outermost. In rev-vdW-DF2 it had the lowest surface energy, by only 0.7%, of 24 endings of 6 low-index faces that aren't polar, each in its smallest cell, at chemical potentials midway between those of the film's equilibria with its two neighbouring solids. In rev-vdW-DF2's tests of this slab with Cl, CO and an adatom, a finer k-mesh than the energies' moved an energy of adsorption by up to 0.02 eV (1.5%), a wider cell (where the site was the same) by 0.02 eV (1.3%), and more held layers by 0.03 eV (2.0%), where the percentages are of those energies' mean size. The solid MoSi2 of a cycle's reactions is the usual form, against which this one's static energy is +0.028 eV an atom in rev-vdW-DF2. The film is taken to be this form of the crystal, though it may grow in another, or be amorphous.", "method": "Plane-wave PAW DFT in our DFT code. rev-vdW-DF2 made the structures and vibrations, from starts that learned potentials proposed, and r²SCAN+rVV10, optB88-vdW and RPBE are single points on those structures. optB88-vdW is close kin to rev-vdW-DF2, so their agreement shows little, and RPBE has no dispersion, so it binds large fragments too weakly. A star marks what is adsorbed. Each fragment is alone in its cell on a clean face, where a film that grows is crowded and rough. Energies are electronic, with no zero-point energy unless they say so. The slab is Mo18Si42, with its lowest 27 atoms held, in a cell of 1.07 nm² by 25 Å, with a dipole correction. Its k-mesh is 2×2 shifted for structures and 3×3 for energies, which are extrapolated from a Gaussian smearing of 0.2 eV. Each energy had a search for lower electronic states. rev-vdW-DF2's also tested for a magnet, and the other methods have spin only where it found one. Wavenumbers are with the slab held still, so by the reduced mass the stretch of a bond to one of its atoms is too low, by up to about half where that atom is much the lighter. Reactants and products are each at their lowest found, and apart, from runs that aren't among those timed here. Free molecules and solids were relaxed in rev-vdW-DF2 too, in cells and meshes of their own, and each method has one cutoff for them and the slab. Atoms count as bonded within 1.22 times the sum of their covalent radii plus 0.1 Å, and hollows of different stacking aren't told apart.", "search": "The learned potential PET-MAD began 18 scans and 40 guesses with the bonds half made, and refined the lowest, which it also tried at 24 other places. Another learned potential climbed from 32 copies of the lowest tops. DFT tried 2 of the lowest paths, and a lower one may exist. Moves between sites and conformers are taken to be faster than the step. One calculator jumped between all these structures, which is the likely cause of any warning on its trajectory's energy.", "known_errors": ["Against 15 barriers of small molecules on Ru, Rh, Ir and NiAl, derived from measurements (three are those of functionals that match molecular beams, one of them RPBE), the mean absolute error was 0.41 eV (46% of the mean size) in rev-vdW-DF2, 0.50 (55%) in r²SCAN+rVV10, 0.35 (39%) in optB88-vdW and 0.16 (18%) in RPBE. On average rev-vdW-DF2 put the 7 from the gas 0.56 eV (77%) too low, the 5 splittings on the surface 0.29 eV (31%) too low and the 3 recombinations 0.28 eV (22%) too high. In rev-vdW-DF2, 29 differences between them of over 0.2 eV (0.87 on average) were 58% off, and 86% had the right sign. So rev-vdW-DF2 missed our pass mark (0.2 eV and 25%, with differences under 50% off and 85% right in sign). RPBE met it. Trends between faces are barely tested. No measured case had a halogen, a precursor or a large ligand, or was on Mo or a silicide.", "A random 162 steps were searched again on PET-MAD alone, about three times as hard and from another seed. In rev-vdW-DF2 its top was over 0.1 eV lower (about 14% of a typical barrier) in 24, and that much higher in 11. Only 10 of the lower ones were converged saddles that lead to the products, and those were at most 0.5 eV lower.", "As a test of the program alone, VASP made r²SCAN+rVV10 single points on the same structures for 1099 steps of smaller fragments without spin. Its barriers differed from our DFT code's by a mean 0.004 eV (0.6% of their mean size), and by at most 0.03."], "outcome": "On the lowest proposed path DFT couldn't converge this step's saddle, so the barrier is only an estimate, which may be too high or too low. The top is no stationary point: DFT relaxed it with its reacting coordinates held where PET-MAD's path was highest, and with springs on any other bond within the adsorbate that was about to part. ", "reaction_energy_eV": {"rev-vdW-DF2": -0.51, "r²SCAN+rVV10": -0.78, "optB88-vdW": -0.44, "RPBE": -0.31, "range": "0.47 eV, 92% of their mean size (0.34 eV without RPBE)", "signs": "agree"}, "in_rev-vdW-DF2": {"apart": {"C2H6*": "no bond to the slab", "CH3*": "C to 1 Si"}, "at_the_top": {"bonds_to_the_slab_Å": {"C5–Si(s)": [2.22]}, "own_bonds_Å": {"C1–H2": 1.09, "C1–H3": 1.09, "C1–H4": 1.09, "C5–H6": 1.09, "C5–H7": 1.09, "C5–H8": 1.09}, "bader_charge_e": -0.07, "bader_charges_e": {"C1": -0.07, "H2": 0.05, "H3": 0.05, "H4": 0.05, "C5": -0.35, "H6": 0.06, "H7": 0.07, "H8": 0.07}, "work_function_eV": {"clean": 5.07, "with_it": 4.43}, "moment_of_the_cell_μB": 0.17, "largest_move_of_a_slab_atom_Å": 0.12, "wavenumbers_cm-1": "534i 62 70 84 141 172 195 256 584 597 800 867 896 933 1306 1343 1376 1379 2968 3011 3140 3159 3175 3185", "structure_Å": "C1 0.00 0.00 3.65; H2 -0.05 -0.92 4.23; H3 -0.71 0.79 3.88; H4 0.98 0.31 3.30; C5 -0.88 -0.73 1.63; H6 -1.76 -1.14 2.11; H7 -0.84 0.34 1.44; H8 0.04 -1.31 1.65; Si(s) -1.41 -1.21 -0.48"}}, "notes": ["In RPBE the reactant lies above the free molecule at this structure, so that method's rates here mean little.", "No barrier was sought between the gas and its adsorbed state."], "run_times": ["a search for a fragment's poses with the learned potential PET-MAD (68 atoms): 286 s on 16 vCPUs (Intel Xeon).", "a search for a step's saddles with the learned potential PET-MAD (68 atoms): 1,822 s on 16 vCPUs (AMD EPYC).", "rev-vdW-DF2 search for a saddle and its ends in our DFT code, with the learned potential PET-MAD choosing the steps, 2 runs (68 atoms): 1,120 to 3,985 s each on 16 vCPUs (AMD EPYC, Intel Xeon).", "rev-vdW-DF2 relaxation of a slab in our DFT code (60 atoms): 35 s on 16 vCPUs (Intel Xeon).", "rev-vdW-DF2 single point on a slab in our DFT code, with a search for lower electronic states, 3 runs (60 to 68 atoms): 21 to 306 s each on 16 vCPUs (AMD EPYC, Intel Xeon).", "r²SCAN+rVV10 single point on a slab in our DFT code, with a search for lower electronic states, 2 runs (60 to 68 atoms): 94 to 567 s each on 16 vCPUs (Intel Xeon).", "optB88-vdW single point on a slab in our DFT code, with a search for lower electronic states, 2 runs (60 to 68 atoms): 38 to 235 s each on 16 vCPUs (Intel Xeon).", "RPBE single point on a slab in our DFT code, with a search for lower electronic states, 2 runs (60 to 68 atoms): 33 to 344 s each on 16 vCPUs (Intel Xeon).", "searches for saddles and their ends with a learned potential, and not DFT (68 atoms): 21 s on one shared H100.", "rev-vdW-DF2 force constants of an adsorbate by finite differences in our DFT code, 2 runs (68 atoms): 281 to 314 s each on 16 vCPUs (AMD EPYC)."]}